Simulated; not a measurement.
{"material": "amorphous Si₈₁N₁₂O₇ at 2.475 g/cm³", "nominal_atomic_percent": {"N": 12.0, "O": 7.0, "Si": 81.0}, "how_its_cells_were_made": "Learned potentials (NEPs) cooled 6 melts of about 100 atoms (starting temperature 2700 to 2900 K) at 4.7 to 5.1 K/ps, at the stated density. Of several coolings of each, the amorphous one of lowest energy was annealed by the learned potential PET-MAD. The amorphous ones were 5 from NEP89 and 1 from the NEP fitted to PBEsol. VASP, in r²SCAN+rVV10 without spin, then relaxed each glass's atoms at 0 K. Springs hindered gas molecules from forming while it was hot. The density is an input. So fast a quench leaves far more dangling bonds than a real film has, and the composition may really crystallise or unmix.", "cell": "Number 4 of 6. One cell's values scatter about the glass's.", "atoms_in_the_cell": {"N": 12, "O": 7, "Si": 81}, "structure": {"method": "A learned potential's quench, last relaxed in r²SCAN+rVV10 by our DFT code.", "cubic_cell_side_angstrom": 11.968, "positions_angstrom": {"N": [[2.3, 2.15, 3.31], [2.34, 4.36, 1.71], [9.87, 2.07, 3.42], [8.13, 6.36, 2.5], [7.52, 3.47, 2.4], [10.01, 4.21, 1.64], [0.09, 3.98, 3.57], [5.09, 3.74, 1.1], [3.02, 1.8, 0.7], [0.07, 2.26, 1.51], [7.59, 5.18, 0.2], [5.29, 2.08, 3.51]], "O": [[10.64, 5.94, 9.25], [2.06, 8.58, 7.68], [9.21, 6.68, 7.22], [11.66, 7.58, 7.5], [9.77, 8.5, 9.05], [0.34, 9.71, 6.1], [11.94, 9.98, 8.66]], "Si": [[2.84, 10.7, 0.02], [8.29, 3.78, 6.23], [11.75, 8.45, 11.46], [10.73, 9.67, 9.76], [5.05, 7.88, 11.36], [0.81, 11.57, 0.75], [11.63, 9.17, 4.71], [11.11, 4.85, 0.37], [9.6, 7.33, 2.37], [9.37, 11.58, 10.01], [2.73, 3.82, 10.41], [3.05, 11.8, 7.55], [2.43, 7.24, 2.46], [1.78, 1.86, 9.85], [3.22, 3.11, 6.27], [7.31, 3.95, 8.3], [10.93, 3.22, 10.56], [3.49, 6.55, 4.42], [11.73, 9.71, 1.44], [4.24, 10.22, 1.86], [8.2, 9.43, 5.63], [3.92, 11.83, 5.38], [5.09, 8.85, 7.18], [4.93, 3.34, 7.91], [1.64, 7.08, 10.98], [7.14, 6.07, 9.17], [5.74, 0.46, 10.41], [8.76, 7.16, 5.68], [9.5, 0.97, 8.11], [7.15, 8.89, 11.34], [3.43, 3.5, 0.67], [1.38, 5.68, 1.02], [6.53, 9.04, 4.04], [8.08, 1.41, 6.04], [11.54, 4.6, 8.75], [6.24, 4.11, 11.78], [10.29, 7.18, 8.28], [1.61, 1.68, 7.47], [6.31, 10.87, 2.59], [4.93, 1.07, 8.33], [5.74, 6.64, 7.43], [0.51, 8.98, 7.51], [10.03, 0.97, 4.79], [3.16, 10.25, 3.89], [1.68, 1.48, 1.8], [11.27, 1.4, 0.14], [10.2, 6.92, 0.12], [4.39, 8.63, 4.98], [4.59, 7.91, 1.62], [3.98, 5.39, 8.53], [9.55, 9.65, 2.27], [11.32, 1.64, 6.7], [7.23, 10.59, 9.72], [1.28, 9.16, 3.11], [7.28, 2.04, 11.14], [8.79, 2.69, 9.55], [10.98, 3.11, 2.59], [1.82, 3.85, 3.33], [3.22, 9.54, 8.36], [1.75, 5.55, 9.17], [6.91, 10.24, 7.4], [8.85, 0.74, 0.42], [6.96, 5.64, 5.62], [7.91, 10.56, 0.94], [10.73, 7.02, 4.4], [5.42, 5.39, 3.95], [2.17, 4.98, 5.4], [8.09, 6.63, 11.22], [5.2, 5.71, 10.45], [8.34, 1.91, 2.56], [6.08, 0.22, 6.45], [3.14, 8.88, 10.6], [6.55, 7.06, 2.84], [10.65, 3.89, 6.65], [3.71, 1.88, 4.31], [6.59, 0.92, 3.77], [9.83, 10.6, 4.37], [11.83, 5.01, 4.97], [8.37, 4.81, 1.71], [5.79, 3.52, 2.67], [3.45, 0.81, 11.24]]}}, "density": {"method": "It's an input.", "g_per_cm3": 2.48}, "pressure": {"method": "The static pressure at that density, in r²SCAN+rVV10 by our DFT code.", "known_error": "It was within 1.5 GPa of VASP's in 19 films. It depends on the quench, and isn't a prediction of a deposited film's stress.", "gpa": 1.6}, "thermal_conductivity": {"method": "Calculated by the harmonic theory of Allen and Feldman, in r²SCAN+rVV10 without spin, by our plane-wave PAW DFT code. That relaxed the cell's atoms again at its volume, to 0.003 eV/Å, and found its force constants by perturbation theory, at 500 eV and the k-point (¼, ¼, ¼). They were interpolated to 4×4×4 wavevectors, with the long-ranged forces of the Born charges. A mode's diffusivity sums its couplings to the others by the heat flux, and we gave that sum's delta function a Gaussian's standard deviation of 1.2 meV, which is four spacings of the lower half of the modes. The modes have Bose–Einstein statistics, and the structure is frozen at every temperature. Anharmonicity, the long free paths of sound waves, any electrons' heat and a film's interfaces are left out.", "known_error": "It failed its check, and can read far too low. For 17 films of silicon nitride, silicon and carbon at room temperature, it gave a median 0.7 of the measured value, and 0.4 to 1.0 for eight in ten. It told them apart no better than one constant does. Hydrogenated silicon came out at a third of the measured value, and a bulk diamond-like carbon at under a tenth. Three carbon films read 0.8 to 1.5 at room temperature, and 0.4 to 0.9 at 100 K.", "cautions": ["Some of these results are doubtful; see the notes after them."], "at_300_k_w_per_m_k": 0.78, "along_x_y_and_z_at_300_k_w_per_m_k": [0.857, 0.748, 0.734], "by_temperature_w_per_m_k": {"100 K": 0.433, "150 K": 0.591, "200 K": 0.686, "250 K": 0.743, "300 K": 0.78, "400 K": 0.821, "500 K": 0.842, "600 K": 0.854}, "notes_on_the_results": {"cautions": ["In this cell, halving or doubling the Gaussian changes the value at 100 K by 11%."]}}, "dielectric_response": {"method": "Perturbation theory in r²SCAN+rVV10 by our DFT code, on a shifted 2×2×2 mesh, with the ions' part from the harmonic modes at Γ. One soft mode can dominate that part in a cell.", "known_error": "These weren't checked against measurements, and defect levels in a quenched cell's gap can inflate them. In 16 cells the electronic constant was a median 7% above that of a method in VASP, and the static one 11%.", "electronic_dielectric_constant": 13.9, "static_dielectric_constant": 16.4, "mean_born_charges_e": {"N": -3.46, "O": -2.56, "Si": 0.73}}, "run_times": ["r²SCAN+rVV10 relaxation, perturbation theory with a field and Allen–Feldman sums in our DFT code (100 atoms): 848 s on 16 vCPUs (AMD EPYC)."]}